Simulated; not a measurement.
{"formula": "Ca2NiRh", "space_group": "R3m", "property": "Bader charges", "method": {"name": "r²SCAN+rVV10, with Bader's analysis of the density", "program": "our DFT code", "known_error": "In our tests on over 100 crystals, our DFT code's and VASP's mean charges of an element differed by 0.01 e in the median, and by about 0.3 e at most, in perchlorates, where our DFT code's match a calculation with all the electrons."}, "notes": ["A Bader charge is not an oxidation state: in a salt it's usually smaller, and in an alloy it also counts how the atoms share the space.", "Our own script averages the atoms' charges, and gives any maximum of the density on a bond between two like atoms of a non-metal or metalloid to those atoms.", "Electrons between the atoms, as in an electride, count as an atom's unless the density has a maximum there."], "caution": "The crystal's structure or ground state is in some doubt; see the notes after the results.", "values": {"mean_charges_e": {"Ca": 1.1, "Ni": -0.73, "Rh": -1.47}, "mean_basin_volumes_Å3": {"Ca": 24.7, "Ni": 22.6, "Rh": 33.5}}, "structure": {"cell": {"a": 4.085, "c": 21.912}, "sites": [["Ca", "3a", 0, 0, 0], ["Ca", "3a", 0, 0, 0.1657], ["Ni", "3a", 0, 0, 0.4159], ["Rh", "3a", 0, 0, 0.7498]], "relaxed_in": "r²SCAN+rVV10", "starting_structure": "a calculated one from the Alexandria database"}, "ground_state": {"method": "r²SCAN+rVV10", "program": "our DFT code", "energy_above_hull_meV_per_atom": 85, "magnetic_order": "ferromagnetic", "kind_of_order_is_decided_in_this_method": false}, "notes_on_the_results": {"notes": ["The remaining notes are on the crystal's structure and ground state.", "The magnetic order is undecided, since the lowest states are too close to rank with confidence. DFT often gives a metal weak moments that the real one lacks, so this one's may not be real."]}, "run_times": {"this_property": ["Our DFT code, r²SCAN+rVV10 single point with Bader charges (4 atoms, 2,048 k-points, spin-polarised): 62 s on 16 vCPUs (AMD EPYC)."]}}